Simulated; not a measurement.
{"material": "amorphous Si₉₃La₇ oxide", "nominal_atomic_percent": {"La": 2.36, "O": 66.27, "Si": 31.37}, "how_its_cells_were_made": "The learned potential PET-MAD-S 1.6 cooled 6 melts of about 100 atoms (starting temperature 4100 to 4500 K) at 91 to 99 K/ps, with its pressure corrected to DFT's, to 45% of their starting temperature, and then to 300 K in a few ps. VASP, in r²SCAN+rVV10 without spin, then relaxed each glass's atoms and volume at 0 K. Springs kept the hot anions from pairing. So fast a quench leaves more disorder than a real glass has, and the composition may really crystallise or unmix.", "cell": "Number 3 of 6. One cell's values scatter about the glass's.", "atoms_in_the_cell": {"La": 2, "O": 65, "Si": 31}, "structure": {"method": "A learned potential's quench, last relaxed in r²SCAN+rVV10 by our DFT code.", "cubic_cell_side_angstrom": 11.497, "positions_angstrom": {"La": [[10.04, 6.14, 0.91], [10.57, 8.26, 8.55]], "O": [[3.24, 8.4, 4.86], [8.39, 8.54, 4.7], [5.99, 5.48, 4.36], [7.37, 0.87, 3.04], [3.13, 3.22, 1.88], [7.26, 10.08, 6.58], [1.33, 8.95, 3.16], [9.79, 5.95, 7.71], [3.76, 8.01, 9.83], [0.65, 8.11, 5.6], [8.32, 6.4, 11.05], [3.54, 5.63, 8.91], [6.41, 3.3, 5.73], [6.01, 7.92, 5.52], [3.16, 10.46, 9.18], [1.73, 0.59, 10.79], [2.57, 8.63, 7.49], [3.75, 9.72, 2.5], [2.06, 2.83, 9.07], [1.32, 7.54, 0.68], [0.61, 6.58, 8.29], [0.63, 2.76, 2.35], [7.67, 6.04, 6.29], [11.38, 3.96, 8.34], [9.83, 7.66, 2.61], [5.18, 5.83, 6.89], [9.72, 1.98, 2.8], [6.6, 1.88, 10.19], [8.44, 9.98, 2.49], [1.92, 4.1, 4.14], [3.19, 7.17, 2.48], [1.5, 5.24, 1.77], [1.28, 8.86, 9.83], [5.52, 2.41, 1.04], [8.36, 8.61, 8.46], [4.45, 3.52, 10.42], [6.84, 4.27, 11.23], [1.5, 10.28, 5.43], [9.07, 1.45, 9.3], [3.4, 6.06, 0.05], [1.4, 2.82, 6.48], [4.01, 1.22, 9.54], [11.47, 1.32, 8.12], [6.39, 10.16, 4.15], [7.48, 5.17, 8.83], [9.58, 10.83, 7.81], [2.8, 5.05, 6.4], [6.02, 10.68, 1.62], [10.21, 3.82, 0.9], [0.53, 10.11, 0.56], [5.72, 6.42, 10.3], [7.61, 3.49, 3.41], [7.26, 11.05, 9.05], [0.23, 5.1, 6.02], [11.0, 1.17, 0.65], [8.67, 3.71, 7.01], [4.3, 3.41, 7.83], [7.13, 1.65, 7.56], [8.51, 1.8, 5.21], [10.52, 9.83, 4.08], [10.89, 11.13, 10.0], [3.92, 11.01, 0.16], [5.02, 3.1, 3.56], [4.08, 0.81, 2.48], [10.64, 8.04, 10.91]], "Si": [[1.79, 3.82, 2.55], [2.41, 6.49, 1.24], [7.09, 10.8, 2.82], [7.47, 1.16, 9.07], [5.86, 3.02, 11.08], [4.43, 10.93, 1.69], [0.83, 2.69, 8.01], [8.04, 10.09, 7.99], [3.97, 4.97, 7.49], [10.71, 2.49, 1.6], [2.92, 8.57, 3.25], [11.34, 5.39, 7.59], [6.19, 6.33, 5.74], [8.35, 2.03, 3.59], [7.7, 2.58, 6.38], [6.25, 3.88, 4.22], [2.12, 8.82, 5.97], [4.45, 2.37, 2.24], [3.68, 2.77, 9.19], [1.58, 4.24, 5.7], [0.48, 9.37, 4.48], [2.72, 8.94, 9.07], [7.01, 9.17, 5.27], [10.25, 0.49, 8.78], [8.35, 5.22, 7.49], [9.3, 8.92, 3.4], [3.2, 0.08, 10.33], [0.29, 0.05, 11.31], [4.13, 6.47, 10.15], [7.13, 5.62, 10.36], [0.56, 8.67, 11.31]]}}, "density": {"method": "The volume that VASP's r²SCAN+rVV10 gave after the learned potential's quench.", "known_error": "It was 4% from the measured density (root mean square) in 45 oxide glasses and dense films.", "g_per_cm3": 2.39}, "thermal_conductivity": {"method": "Calculated by the harmonic theory of Allen and Feldman, in r²SCAN+rVV10 without spin, by our plane-wave PAW DFT code. That relaxed the cell's atoms again at its volume, to 0.003 eV/Å, and found its force constants by perturbation theory, at 500 eV and Γ. They were interpolated to 4×4×4 wavevectors, with the long-ranged forces of the Born charges. A mode's diffusivity sums its couplings to the others by the heat flux, and we gave that sum's delta function a Gaussian's standard deviation of 1.5 meV, which is four spacings of the lower half of the modes. The modes have Bose–Einstein statistics, and the structure is frozen at every temperature. Anharmonicity, the long free paths of sound waves, any electrons' heat and a film's interfaces are left out.", "known_error": "It usually reads low, and it failed its check on films. For about 55 bulk oxide glasses at room temperature, it gave a median 0.8 of the measured value, and 0.65 to 1.1 for eight in ten. About a quarter of those were measured as diffusivities, which we multiplied by our own heat capacities. For 19 oxide and nitride films the median was 0.8 too, but that range was 0.5 to 1.6, and it predicted the changes between one laboratory's films no better than assuming none. In–Zn and In–Ga–Zn oxides read 0.45 to 0.75, and no oxide of Hf or Zr could be checked. Other temperatures are nearly unchecked, and the cold values can be much lower still, as Si₃N₄'s was at 100 K.", "cautions": ["Some of these results are doubtful; see the notes after them."], "at_300_k_w_per_m_k": 0.844, "along_x_y_and_z_at_300_k_w_per_m_k": [0.821, 0.797, 0.914], "by_temperature_w_per_m_k": {"100 K": 0.439, "150 K": 0.594, "200 K": 0.703, "250 K": 0.783, "300 K": 0.844, "400 K": 0.929, "500 K": 0.983, "600 K": 1.02}, "notes_on_the_results": {"cautions": ["In this cell, some interpolated modes away from Γ are imaginary, and are left out."]}}, "dielectric_response": {"method": "Perturbation theory in r²SCAN+rVV10 by our DFT code, on a shifted 2×2×2 mesh, with the ions' part from the harmonic modes at Γ. One soft mode can dominate that part in a cell.", "known_error": "These weren't themselves checked against measurements. In 356 oxide cells both constants were a median 2% above those of a method in VASP, whose static constant erred by about 25% against measured oxides. That one was 1.6 to 1.8 times too high for five of nine films with much La or Zr, and only 0.4 to 0.6 of the four highest measured constants, those of Nb₂O₅, SrTa₂O₆, LaLuO₃ and a bismuth borate.", "electronic_dielectric_constant": 2.2, "static_dielectric_constant": 4.85, "mean_born_charges_e": {"La": 3.64, "O": -1.64, "Si": 3.2}}, "run_times": ["r²SCAN+rVV10 relaxation, perturbation theory with a field and Allen–Feldman sums in our DFT code (98 atoms): 519 s on 16 vCPUs (AMD EPYC)."]}